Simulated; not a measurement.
{"defect": "interstitial H", "place": "3.2 Å inside the electrode from interface 2", "stack": "amorphous SiO₂ between Ru(0001) electrodes with 1.1 more O per nm²", "series": ["Interstitial H, in a stack of amorphous SiO₂ between Ru(0001) electrodes with 1.1 more O per nm², by its depth", "Interstitial H inside the electrode, for amorphous SiO₂ between electrodes, by the electrode"], "model": "The clean cell has 185 atoms and an area of 95 Å², with sides of 9.8 and 9.8 Å. It repeats the electrode and the oxide with no vacuum, so it's a shorted capacitor with two interfaces, whose outer planes of metal are 21.1 Å apart. The electrode is 5 atomic planes of hcp Ru(0001). It has r²SCAN's lattice. The oxide has 1 O atom beyond its formula for each interface. The learned potential PET-MAD melted the oxide and cooled it over 19 ps to its bulk's density, with springs that kept the electrode whole, the silica fully bonded and the layers from mixing. r²SCAN took the lowest of 2 such stacks, tried 14 local disturbances on it (none of the last round lowered it by over 0.06 eV), and relaxed its atoms and period. A later switch of two bonds lowered it by 0.7 eV, and is included. It is one model, and a real interface has many structures. A barrier comes from a straight line through the oxide's inner potentials, extended towards the metal, though in a glass they can bend. ", "method": "Plane-wave PAW DFT, with waves that fade out about a cutoff of 510 eV and end at 561, a shifted 2×2×1 k-mesh and 0.2 eV of Gaussian smearing, extrapolated to none. The meta-GGA r²SCAN relaxed all the atoms. The screened hybrid HSE06, the meta-GGA LAK and the GGA PBEsol are single points on its structures. Each functional's last run had a search for lower electronic states, and a free spin unless a note says otherwise. A hybrid gives the oxide the widest gap of these, and is the least suited to the metal. The learned potential PET-MAD tried it in 14 voids of this region, and relaxed 19 more starts around the best. r²SCAN relaxed 5 of the resulting forms. Before r²SCAN's lowest form was chosen, another learned potential relaxed 64 distortions of the best so far, and r²SCAN relaxed 2 of the new forms that it gave. The lattice is the clean stack's. Every formation energy includes r²SCAN's step to a 4×4×1 mesh, which is −0.03 eV. The oxide's band edges are its bulk's in the same functional, lined up by the potential at its inner atoms. A glass's lie in the tails of its bands. The cell is neutral, so any charge on the defect comes from the electrodes, whose Fermi level sets it. Every value is for this cell's 10.5 × 10¹³ defects per cm², with no correction to a lone defect. Inside the oxide that density favours smaller charges, lowers a positive defect's levels and raises a negative one's. No value has vibrations or temperature.", "known_errors": "Against 10 measured barriers for electrons, in stacks with stoichiometric interfaces, HSE06 was 1.34 eV off on average (42% of their size), mostly too low. That failed our check, as it did no better between like cases than predicting no change. Against 8 measured barriers for electrons, in stacks with oxidised interfaces, HSE06 was 0.80 eV off on average (25% of their size), mostly too low. That failed our check, as it did no better between like cases than predicting no change. A defect's shift of the barrier had the measured sign in 9 of 9 cases in HSE06, as a median over sites, though 7 of those medians were under 0.1 eV. No formation energy or size of a shift was checked. Where this model's barriers differ from a real gate's, a defect inside the oxide can take another charge there, and its energy differs by about its charge times that. In r²SCAN, doubling the cell's area (at one k-point) lowered the formation energies of charged defects inside the oxide by 0.07 to 0.21 eV in HfO₂ (four cases, averaging 3.5% of their mean size) and by 0.4 to 0.5 eV in SiO₂ (three, 23%). It moved two in amorphous Al₂O₃ by −0.1 and +0.7 eV, the second of which had rebuilt the small cell's glass, and two at an interface by up to 0.06 eV. A harder search, from other random starts, agreed within 0.02 eV in 22 of 23 sampled cases, and lowered one O vacancy in a glass by 1.4 eV (23%). Both used only PET-MAD. Further starts from another learned potential lowered 5 of 50 cases by over 0.1 eV, by a median of 0.4 eV (19%) and up to 4.8, and the method says whether this case had those. No search annealed, so a lower form can still be missed, above all in a glass.", "notes": ["With a free spin HSE06 makes a false magnet of this electrode (0.32 μB on its average atom), so its values here have no spin."], "conventions": "A formation energy exchanges atoms with H₂ molecules. Edges and peaks count from the Fermi level, and the near atoms' places from the defect, with z rising through the oxide from interface 1 to 2. The barrier runs from the Fermi level to the oxide's conduction edge. The bands' shift fades towards a far electrode because the two are shorted. The barrier's shift follows that of the bands back to the nearer interface, and a positive one raises the electrode's effective work function.", "formation_energy_eV": {"HSE06": 0.23, "LAK": 0.35, "r²SCAN": 0.32, "PBEsol": 0.08}, "electron_barrier_of_the_clean_interface_eV": {"HSE06": 3.33, "LAK": 2.71, "r²SCAN": 2.99, "PBEsol": 2.64}, "shift_of_that_barrier_eV": {"HSE06": 0.0, "LAK": 0.0, "r²SCAN": -0.01, "PBEsol": -0.01}, "agreement_of_the_functionals": {"formation_energy": "the same sign in all, with a spread of 0.27 eV, or 110% of its mean size", "shift_of_the_barrier": "within 0.02 eV of zero in all, with a spread of 0.01 eV"}, "relaxed_structure": {"r²SCAN": {"bonds_angstrom": {"H186": {"Ru45": 1.91, "Ru31": 1.92, "Ru42": 1.94, "Ru28": 1.94, "Ru17": 1.96, "Ru29": 1.97}}, "largest_move_of_a_host_atom_angstrom": {"within 5 Å": 0.05, "beyond": 0.02}, "near_atoms_angstrom": {"H186": [0.0, 0.0, 0.0], "Ru45": [-0.37, 1.54, 1.08], "Ru31": [-1.14, -1.13, 1.06], "Ru42": [1.54, -0.46, 1.08], "Ru28": [1.14, 1.08, -1.13], "Ru17": [-1.53, 0.41, -1.15], "Ru29": [0.38, -1.55, -1.16], "Ru34": [-3.0, 0.85, 1.05], "Ru41": [2.27, 2.16, 1.05], "Ru16": [-0.75, 3.02, -1.12], "Ru43": [0.76, -3.05, 1.06], "Ru25": [3.01, -0.89, -1.11], "Ru18": [-2.26, -2.19, -1.13], "Ru15": [-0.37, 1.51, -3.16], "Ru12": [1.5, -0.44, -3.16], "Ru58": [1.14, 1.07, 3.2], "Ru47": [-1.49, 0.41, 3.21]}}}, "other_minima_without_the_electronic_search": {"r²SCAN": [{"eV_higher": 0.04, "bonded_to": "six Ru"}, {"eV_higher": 0.53, "bonded_to": "four Ru"}]}, "electrons": {"HSE06": {"oxide_edges_nearest_the_defect_in_the_clean_stack_eV": {"valence": -4.14, "conduction": 3.33}, "bader_charges": {"H186": -0.21, "Ru45": 0.02, "Ru31": 0.01, "Ru42": 0.02, "Ru28": 0.1, "Ru17": 0.09, "Ru29": 0.06}, "their_changes_from_the_clean_stack": {"Ru45": 0.03, "Ru31": 0.02, "Ru42": 0.03, "Ru28": 0.03, "Ru17": 0.03, "Ru29": 0.02}, "shift_of_the_oxide's_bands_eV_by_distance_from_that_interface": {"4 Å": 0.0, "7 Å": 0.0, "10 Å": 0.0, "13 Å": 0.0, "16 Å": 0.0}}, "LAK": {"oxide_edges_nearest_the_defect_in_the_clean_stack_eV": {"valence": -3.51, "conduction": 2.71}, "bader_charges": {"H186": -0.32, "Ru45": 0.04, "Ru31": 0.03, "Ru42": 0.04, "Ru28": 0.12, "Ru17": 0.12, "Ru29": 0.09}, "their_changes_from_the_clean_stack": {"Ru45": 0.04, "Ru31": 0.04, "Ru42": 0.04, "Ru28": 0.04, "Ru17": 0.04, "Ru29": 0.04}, "spin_on_the_near_atoms_muB": 0.0, "shift_of_the_oxide's_bands_eV_by_distance_from_that_interface": {"4 Å": 0.0, "7 Å": 0.0, "10 Å": 0.0, "13 Å": 0.0, "16 Å": 0.0}}, "r²SCAN": {"oxide_edges_nearest_the_defect_in_the_clean_stack_eV": {"valence": -3.38, "conduction": 2.99}, "bader_charges": {"H186": -0.24, "Ru45": 0.02, "Ru31": 0.02, "Ru42": 0.02, "Ru28": 0.1, "Ru17": 0.1, "Ru29": 0.07}, "their_changes_from_the_clean_stack": {"Ru45": 0.03, "Ru31": 0.03, "Ru42": 0.03, "Ru28": 0.03, "Ru17": 0.03, "Ru29": 0.03}, "spin_on_the_near_atoms_muB": 0.0, "shift_of_the_oxide's_bands_eV_by_distance_from_that_interface": {"4 Å": 0.0, "7 Å": 0.0, "10 Å": 0.0, "13 Å": 0.0, "16 Å": 0.0}}, "PBEsol": {"oxide_edges_nearest_the_defect_in_the_clean_stack_eV": {"valence": -2.99, "conduction": 2.64}, "bader_charges": {"H186": -0.19, "Ru45": 0.01, "Ru31": 0.01, "Ru42": 0.01, "Ru28": 0.09, "Ru17": 0.08, "Ru29": 0.06}, "their_changes_from_the_clean_stack": {"Ru45": 0.03, "Ru31": 0.02, "Ru42": 0.03, "Ru28": 0.02, "Ru17": 0.03, "Ru29": 0.02}, "spin_on_the_near_atoms_muB": 0.0, "shift_of_the_oxide's_bands_eV_by_distance_from_that_interface": {"4 Å": 0.0, "7 Å": 0.0, "10 Å": 0.0, "13 Å": 0.0, "16 Å": 0.0}}}, "run_times": ["survey of an interstitial's places with the learned potential PET-MAD (186 atoms): 57 s on 16 vCPUs (Intel Xeon).", "search of the defect's forms with the learned potential PET-MAD (186 atoms): 151 s on 16 vCPUs (AMD EPYC).", "relaxation with r²SCAN, 8 runs (185 to 186 atoms): 132 to 242 s each on 16 vCPUs (AMD EPYC, Intel Xeon).", "single point with r²SCAN, 4 runs (185 to 186 atoms): 195 to 637 s each on 16 vCPUs (AMD EPYC, Intel Xeon).", "relaxations with a learned potential, and not DFT (186 atoms): 7 s on one shared H100.", "single point with HSE06, 2 runs (185 to 186 atoms): 51 to 1,002 s each on one H200.", "single point with HSE06 (185 atoms): 47 s on one H100.", "single point with LAK, 2 runs (185 to 186 atoms): 747 to 1,439 s each on 16 vCPUs (AMD EPYC, Intel Xeon).", "single point with PBEsol, 2 runs (185 to 186 atoms): 274 to 1,405 s each on 16 vCPUs (AMD EPYC, Intel Xeon)."]}